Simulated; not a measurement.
{"formula": "Sr2Se3", "space_group": "C2/c", "property": "large polarons", "method": {"name": "r²SCAN+rVV10, by Fröhlich's model and Feynman's solution of it, from the band masses, the Born charges and the vibrations at Γ, with the response to a field in r²SCAN", "program": "dft", "known_error": "In our tests on six simple semiconductors and halides, the electrons' coupling lay within 20% of the value that follows from measurements in five (listed by Devreese, arXiv:cond-mat/0004497) and was half of it in CuCl (whose measured phonon we took from memory), and holes, edges of d or f bands and compounds of Pb, Bi or Po weren't tested."}, "notes": ["Spin–orbit coupling is left out. Where an edge is made of the levels of Se, other than s levels, it can change that carrier's mass severalfold, and the other values change with the mass.", "Masses are in electron masses, at the polar phonons' energy from each band edge, and α is the Fröhlich coupling. The model leaves out short-range forces, which can trap a carrier whatever its α.", "Here k is in the reciprocal vectors of the cell that is given.", "The remaining notes are on the crystal's structure and ground state.", "The gap in r²SCAN+rVV10 is typically 20 to 30% too narrow, by our tests."], "structure": {"cell": {"a": 9.913, "b": 8.059, "c": 8.436, "beta": 123.27}, "sites": [["Sr", "8f", 0.1637, 0.2158, 0.1573], ["Se", "4e", 0, 0.9304, 0.25], ["Se", "8f", 0.1321, 0.4668, 0.4019]], "relaxed_in": "r²SCAN+rVV10", "starting_structure": "a calculated one from the Open Quantum Materials Database"}, "values": {"electron_frohlich_coupling": 2.12, "electron_polaron_binding_meV": 46, "electron_polaron_mass_m_e": 0.92, "hole_frohlich_coupling": null, "hole_polaron_binding_meV": null, "hole_polaron_mass_m_e": null, "mean_longitudinal_polar_phonon_meV": 20}, "ground_state": {"method": "r²SCAN+rVV10", "program": "dft", "energy_above_hull_meV_per_atom": 79, "magnetic_order": "none"}, "notes_on_the_results": {"notes": ["ε∞ is 7.06 and ε₀ is 16.6, and 1/ε∞ − 1/ε₀, as a mean over directions, is 0.0841. The longitudinal polar modes that screen most lie between 11 and 25 meV.", "Electrons, at a point near k = (0.61, 0, −0.15): the conductivity mass is 0.44, and α uses ⟨√m⟩² = 0.82. Summed over the polar modes, α is 2.12, and with a mean phonon of 21 meV the length √(ħ/2mω) is 14.8 Å. The polaron is bound by 46.2 meV, and its mass is 0.92. With the band's anisotropy, the coupling is taken to add to the polaron's mass as α = 3.43 would in a round band. By direction and band, the masses run from about 0.16 to 4.0 or more, so one mass stands for them only roughly.", "Holes, at a point near k = (0.59, 0.37, 0.05): the conductivity mass is 1.3, and α uses ⟨√m⟩² = 1.4. Summed over the polar modes, α is 2.64, and with a mean phonon of 20 meV the length √(ħ/2mω) is 11.6 Å. The polaron is bound by 55.8 meV, and its mass is 2.3. By direction and band, the masses run from about 0.74 to 3.0 or more, so one mass stands for them only roughly. None of these numbers for the holes counts as a value, since in r²SCAN+rVV10 another valley at a point near k = (0.24, 0.16, 0.36), or a flat stretch of the band, lies within 0.05 eV of their edge, and the model leaves that out."]}, "run_times": {"this_property": ["r²SCAN+rVV10 finite-difference Γ-point phonons with their ground state (10 atoms, 60 k-points): 77 s on 16 vCPUs (Intel Xeon).", "r²SCAN DFPT permittivity and Born charges with their ground state (10 atoms, 60 k-points, further k-points of its own for the field's response): 83 s on 16 vCPUs (Intel Xeon).", "r²SCAN+rVV10 single point with band energies, 2 runs (10 atoms, 36 k-points): 25 s (bands at 197 k-points) and 44 s (bands at 393 k-points) on 16 vCPUs (Intel Xeon).", "r²SCAN+rVV10 single point with band energies, 3 runs (10 atoms, 36 k-points): from 12 s (bands at 1 k-point) to 17 s (bands at 15 k-points) on 4 vCPUs (Intel Xeon), summing to 45 s.", "Together these used 64 vCPU-minutes."]}}